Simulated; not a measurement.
{"formula": "Fe3B2", "space_group": "P4/mbm", "property": "magnetic ground state among collinear orders", "method": {"name": "r²SCAN", "program": "dft", "known_error": "On metals of V to Ni other than oxides and halides in our tests, it told rightly whether a magnet has a net moment or is an antiferromagnet in 82 of 96, made strong magnets' net moments 14% too large on average, and gave moments to 13 of 22 that have no magnetic order. Its competing phases and elements may have used one too. Put on one zero, their energies agreed within 0.13 meV per atom in nine of ten, but about one magnetic run in fifty ended in another state."}, "notes": ["The moments are spins alone, and a site's is that within a sphere whose radius is about 0.4 of its atom's shortest bond.", "A label such as Fe1 counts that element's sites, in the structure's order.", "Moments that are too large can reverse the polarisation's sign, as they do in iron.", "In our tests r²SCAN made most magnetic metals' net moments too large, a few by over half. A weak moment can be several times too large, and even a large one may not be real."], "caution": "Some of these results are doubtful; see the notes after them.", "values": {"magnetic_order": "ferromagnetic", "kind_of_order_is_decided_in_this_method": true, "net_moment_μB_per_formula_unit": 7.19, "magnetisation_T": 1.9, "site_moments_μB": {"Fe1": 2.67, "Fe2": 2.36, "B": -0.07}, "spin_polarisation_at_fermi_level_percent": -32, "list_of_orders": [{"order": "parallel spins", "energy_meV_per_magnetic_atom": 0}, {"order": "spins opposed in 1/4 of the Fe1–Fe2 pairs at 2.50 Å, half of the Fe2–Fe2 pairs at 2.74 Å and 1/3 at 2.89 Å", "energy_meV_per_magnetic_atom": 139}, {"order": "spins opposed in 1/4 of the Fe1–Fe2 pairs at 2.50 Å, all of the Fe2–Fe2 pairs at 2.74 Å and 1/3 at 2.89 Å", "energy_meV_per_magnetic_atom": 149}, {"order": "spins opposed in all of the Fe1–Fe2 pairs at 2.50 Å, none of the Fe2–Fe2 pairs at 2.74 Å and none at 2.89 Å (2.0 μB on Fe)", "energy_meV_per_magnetic_atom": 431}]}, "structure": {"cell": {"a": 5.525, "c": 2.896}, "sites": [["Fe", "2a", 0, 0, 0], ["Fe", "4h", 0.1757, 0.6757, 0.5], ["B", "4g", 0.3848, 0.8848, 0]], "relaxed_in": "r²SCAN", "starting_structure": "a calculated one from the Open Quantum Materials Database"}, "ground_state": {"method": "r²SCAN", "program": "dft", "energy_above_hull_meV_per_atom": 0}, "notes_on_the_results": {"notes": ["By their coarse meshes of k-points, the list's energies can be several meV off.", "The polarisation is averaged over about 0.1 eV, and is negative since it favours the minority spin.", "This is the lowest state found from 21 collinear starts. The list's distances and energies, per Fe, are from rougher runs with fewer k-points, on the structure relaxed from parallel spins. With the two compared states relaxed and with the full k-points, the best other state lies 125 meV per Fe higher. The list leaves out further states, from +218 up."]}}